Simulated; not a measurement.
{"series": "Permittivity and gap: Ruddlesden–Popper Ca₃Hf₂O₇, as a (001) film under biaxial strain", "what_changes": "the strain", "about": "These values are gathered from the members' own records, and the series may have further members that aren't given here. A pair of members is compared in the methods that have both. The methods disagree on it if two put it in opposite orders, each by more than any stated margin, and it's otherwise too close to tell if one is within that margin. Signs are counted likewise. A percentage is null where the mean size is within the margin. Agreement between methods doesn't show that they're right.", "quantities": [{"quantity": "1000 over the static permittivity normal to the film", "methods_and_checks": ["DFT in VASP at 0 K, in small ordered cells, from structures that the learned potential PET-MAD proposed. Each functional has its own relaxations. A ferroelectric cell's permittivity is that of one frozen domain. So a dopant or strain that makes it more polar can lower it here, and yet raise it at room temperature, by bringing the Curie point nearer. No such permittivity has a check against measurements. Of the checks against measurements that bear on such cells, r²SCAN+rVV10 passed 2 and missed 1, as the members' records say."], "members": [{"member": "−2%", "note": "By formal charges, its ions' shifts give a polarisation in µC/cm² of 10.9 in r²SCAN+rVV10, 11.6 in PBEsol and 12.1 in the LDA.", "r²SCAN+rVV10": 45.1, "PBEsol": 39.7, "LDA": 38.0}, {"member": "0%", "note": "By formal charges, its ions' shifts give a polarisation in µC/cm² of 12.6 in r²SCAN+rVV10, 13.2 in PBEsol and 13.8 in the LDA.", "r²SCAN+rVV10": 53.6, "PBEsol": 48.0, "LDA": 48.7}, {"member": "+2%", "note": "By formal charges, its ions' shifts give a polarisation in µC/cm² of 14.1 in r²SCAN+rVV10, 14.7 in PBEsol and 15.2 in the LDA.", "r²SCAN+rVV10": 58.4, "PBEsol": 53.0, "LDA": 54.2}], "agreement": {"margin": 0.6, "all methods": {"on_each_member's_sign": {"agree": 3, "disagree": 0}, "on_each_pair's_order": {"agree": 3, "disagree": 0}}, "PBEsol against r²SCAN+rVV10": {"on_each_member's_sign": {"agree": 3, "disagree": 0}, "on_each_pair's_order": {"agree": 3, "disagree": 0}, "mean_difference": -5.47, "mean_absolute_difference_as_percent_of_the_mean_size": 10.4, "mean_absolute_difference_in_changes_between_members_as_percent_of_their_mean_size": 1.5}, "LDA against r²SCAN+rVV10": {"on_each_member's_sign": {"agree": 3, "disagree": 0}, "on_each_pair's_order": {"agree": 3, "disagree": 0}, "mean_difference": -5.4, "mean_absolute_difference_as_percent_of_the_mean_size": 10.3, "mean_absolute_difference_in_changes_between_members_as_percent_of_their_mean_size": 21.8}}}, {"quantity": "1000 over the mean static permittivity", "methods_and_checks": ["DFT in VASP at 0 K, in small ordered cells, from structures that the learned potential PET-MAD proposed. Each functional has its own relaxations. A ferroelectric cell's permittivity is that of one frozen domain. So a dopant or strain that makes it more polar can lower it here, and yet raise it at room temperature, by bringing the Curie point nearer. No such permittivity has a check against measurements. Of the checks against measurements that bear on such cells, r²SCAN+rVV10 passed 2 and missed 1, as the members' records say."], "members": [{"member": "−2%", "note": "By formal charges, its ions' shifts give a polarisation in µC/cm² of 10.9 in r²SCAN+rVV10, 11.6 in PBEsol and 12.1 in the LDA.", "r²SCAN+rVV10": 46.9, "PBEsol": 42.3, "LDA": 42.2}, {"member": "0%", "note": "By formal charges, its ions' shifts give a polarisation in µC/cm² of 12.6 in r²SCAN+rVV10, 13.2 in PBEsol and 13.8 in the LDA.", "r²SCAN+rVV10": 47.9, "PBEsol": 43.4, "LDA": 45.5}, {"member": "+2%", "note": "By formal charges, its ions' shifts give a polarisation in µC/cm² of 14.1 in r²SCAN+rVV10, 14.7 in PBEsol and 15.2 in the LDA.", "r²SCAN+rVV10": 43.0, "PBEsol": 38.5, "LDA": 41.7}], "agreement": {"margin": 0.5, "all methods": {"on_each_member's_sign": {"agree": 3, "disagree": 0}, "on_each_pair's_order": {"agree": 2, "disagree": 0, "too_close_to_tell": 1}}, "PBEsol against r²SCAN+rVV10": {"on_each_member's_sign": {"agree": 3, "disagree": 0}, "on_each_pair's_order": {"agree": 3, "disagree": 0}, "mean_difference": -4.53, "mean_absolute_difference_as_percent_of_the_mean_size": 9.9, "mean_absolute_difference_in_changes_between_members_as_percent_of_their_mean_size": 2.0}, "LDA against r²SCAN+rVV10": {"on_each_member's_sign": {"agree": 3, "disagree": 0}, "on_each_pair's_order": {"agree": 2, "disagree": 0, "too_close_to_tell": 1}, "mean_difference": -2.8, "mean_absolute_difference_as_percent_of_the_mean_size": 6.1, "mean_absolute_difference_in_changes_between_members_as_percent_of_their_mean_size": 69.4}}}, {"quantity": "the permittivity between fields of ±1 MV/cm normal to the film", "methods_and_checks": ["DFT in VASP at 0 K, in small ordered cells, from structures that the learned potential PET-MAD proposed. Each functional has its own relaxations. For such cells it has no check against measurements."], "members": [{"member": "−2%", "r²SCAN+rVV10": 22.0, "PBEsol": 25.1, "LDA": 26.1}, {"member": "0%", "r²SCAN+rVV10": 18.7, "PBEsol": 20.9, "LDA": 20.7}, {"member": "+2%", "r²SCAN+rVV10": 17.1, "PBEsol": 18.8, "LDA": 18.4}], "agreement": {"margin": 0.7, "all methods": {"on_each_member's_sign": {"agree": 3, "disagree": 0}, "on_each_pair's_order": {"agree": 3, "disagree": 0}}, "PBEsol against r²SCAN+rVV10": {"on_each_member's_sign": {"agree": 3, "disagree": 0}, "on_each_pair's_order": {"agree": 3, "disagree": 0}, "mean_difference": 2.33, "mean_absolute_difference_as_percent_of_the_mean_size": 12.1, "mean_absolute_difference_in_changes_between_members_as_percent_of_their_mean_size": 28.6}, "LDA against r²SCAN+rVV10": {"on_each_member's_sign": {"agree": 3, "disagree": 0}, "on_each_pair's_order": {"agree": 3, "disagree": 0}, "mean_difference": 2.47, "mean_absolute_difference_as_percent_of_the_mean_size": 12.8, "mean_absolute_difference_in_changes_between_members_as_percent_of_their_mean_size": 57.1}}}, {"quantity": "the gap, in eV", "methods_and_checks": ["DFT in VASP at 0 K, in small ordered cells, from structures that the learned potential PET-MAD proposed. Each functional has its own relaxations, but for the hybrids and any G₀W₀, which are on the r²SCAN+rVV10 structures. Of the checks against measurements that bear on such cells, HSE06 passed 1 and missed none, as the members' records say."], "members": [{"member": "−2%", "r²SCAN+rVV10": 5.06, "PBEsol": 4.44, "LDA": 4.4, "HSE06": 6.22, "dielectric-dependent hybrid": 6.85}, {"member": "0%", "r²SCAN+rVV10": 5.02, "PBEsol": 4.42, "LDA": 4.39, "HSE06": 6.16, "dielectric-dependent hybrid": 6.81}, {"member": "+2%", "r²SCAN+rVV10": 4.89, "PBEsol": 4.29, "LDA": 4.24, "HSE06": 6.02, "dielectric-dependent hybrid": 6.68}], "agreement": {"margin": 0.02, "all methods": {"on_each_member's_sign": {"agree": 3, "disagree": 0}, "on_each_pair's_order": {"agree": 2, "disagree": 0, "too_close_to_tell": 1}}, "PBEsol against r²SCAN+rVV10": {"on_each_member's_sign": {"agree": 3, "disagree": 0}, "on_each_pair's_order": {"agree": 2, "disagree": 0, "too_close_to_tell": 1}, "mean_difference": -0.607, "mean_absolute_difference_as_percent_of_the_mean_size": 12.2, "mean_absolute_difference_in_changes_between_members_as_percent_of_their_mean_size": 11.8}, "LDA against r²SCAN+rVV10": {"on_each_member's_sign": {"agree": 3, "disagree": 0}, "on_each_pair's_order": {"agree": 2, "disagree": 0, "too_close_to_tell": 1}, "mean_difference": -0.647, "mean_absolute_difference_as_percent_of_the_mean_size": 13.0, "mean_absolute_difference_in_changes_between_members_as_percent_of_their_mean_size": 17.6}, "HSE06 against r²SCAN+rVV10": {"on_each_member's_sign": {"agree": 3, "disagree": 0}, "on_each_pair's_order": {"agree": 3, "disagree": 0}, "mean_difference": 1.14, "mean_absolute_difference_as_percent_of_the_mean_size": 22.9, "mean_absolute_difference_in_changes_between_members_as_percent_of_their_mean_size": 17.6}, "dielectric-dependent hybrid against r²SCAN+rVV10": {"on_each_member's_sign": {"agree": 3, "disagree": 0}, "on_each_pair's_order": {"agree": 3, "disagree": 0}, "mean_difference": 1.79, "mean_absolute_difference_as_percent_of_the_mean_size": 35.9, "mean_absolute_difference_in_changes_between_members_as_percent_of_their_mean_size": 0.0}}}]}